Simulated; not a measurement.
{"material": "amorphous SiO₂/largely crystalline HfO₂ with an oxide layer of 50% Mg and 50% Rb", "family": "dipole layers between amorphous silica and largely crystalline hafnia", "design": {"dopant": "Rb", "codopant": "Mg", "share": 50}, "added_cations_1e14_per_cm2": {"Mg": 3.63, "Rb": 3.63}, "method": "Learned potentials made this structure. NEP89 quenched the two films, and PET-MAD relaxed them, and then, with every mass set to 25 u, melted the middle of the stack at 5000 K, held it at 3200 K for 4.5 ps, cooled it to 1400 K in 9 ps and then to 100 K, and relaxed it. r²SCAN at 500 eV (PAW, Γ point, dipole correction) then relaxed it for up to 12 steps, towards 0.12 eV/Å. Atoms tagged 0 stayed where the potentials put them, and those tagged 2 moved as one body. The undoped stacks' and crystalline oxides' values were calculated beforehand in the DFT code, with the same PAW files. A threshold shift is the vacuum step of a blank, which is the same stack with a layer of HfO₂, less this stack's.", "check_against_measurements": "This method missed its check: for six elements, differences between mean shifts were 0.32 V off, where 0.25 was allowed and predicting no change gives 0.44. That supports a large change's direction, and not its size. The other quantities are unchecked. No measured shift was compared for Rb.", "limits": "There is no silicon channel, gate metal or fixed charge, and the layer was put at the interface by hand. The potentials have no explicit long-range electrostatics. PET-MAD's energies favour large dipoles more than r²SCAN's do, so it probably exaggerates differences between layers. The slab's free faces can set its gap. The melt's height is fixed by an assumed volume for each oxide, which the added thickness mostly repeats.", "note": "This is one small glass. Its step scatters from glass to glass by 0.6 to 1.2 V, depending on the layer, so only the mean of many is a prediction. A state's shares are as the DFT code divides it among the atoms, and another division would give other shares.", "zero_of_the_shifts": "The blank only adds HfO₂ to HfO₂, which should shift nothing, yet its vacuum step lies 0.26 ± 0.05 V from that of the stack with no layer, for an unknown cause. So the zero of these shifts is unsure by about that much, and those from the blank were mostly more negative than the measured ones.", "threshold_shift_of_all_cells_V": {"mean": -1.329, "standard_error": 0.092, "cells": 126, "mean_from_the_stack_with_no_layer": -1.071}, "r2SCAN": {"vacuum_step_hafnia_less_silica_eV": -0.353, "slab_gap_eV": 4.261, "highest_filled_state_shares": {"O": 0.95, "Si": 0.01, "Hf": 0.03, "Rb": 0.0, "Mg": 0.01}, "lowest_empty_state_shares": {"O": 0.64, "Si": 0.16, "Hf": 0.06, "Rb": 0.09, "Mg": 0.05}, "threshold_shift_V": -0.421, "largest_force_left_eV_per_angstrom": 0.075, "dopants": {"Mg": {"effective_coordination_number": 4.13, "oxygen_bond_angstrom": 2.006, "share_of_its_oxygens_on_Si": 0.4, "share_of_its_oxygens_on_Hf": 0.73}, "Rb": {"effective_coordination_number": 5.07, "oxygen_bond_angstrom": 2.983, "share_of_its_oxygens_on_Si": 0.67, "share_of_its_oxygens_on_Hf": 0.5}}, "Si_O_Si_bridges": 43, "oxygens_on_one_Si": 10, "O_O_bonds": 0}, "structure_from_the_learned_potentials": {"cell_angstrom": [10.5, 10.5, 29.0], "elements": "O O O O O O Si O O O O Si O Si O O O O O O Si Si O O O Si O O Si Si O O Si O O O Si Si O O O Si O Si O Si O O O O O Si Si Si O O Si Si O Si O Si O Si O O O Si O O O Si O O O Hf O O O Hf Hf Hf O O O Hf Hf O O O O O O O O O O O Hf O O Hf O Hf O Hf O O Hf Hf O O Hf O O Hf Hf Hf O O O O O Hf Hf Hf O O O O O O Hf O O O Hf Hf O O Hf Hf O O Rb O O Mg O O Mg O O Rb Rb Rb Mg Mg", "tags": "10001101011011010100010001101011110100110100101110011000110110110010001012112222121121221212222111111221211221212112211222212111121221121112221211111111111111", "positions_angstrom": [[0.462, 6.63, 13.233], [0.661, 9.747, 8.279], [6.392, 0.08, 6.014], [7.056, 6.276, 7.904], [8.68, 9.513, 10.204], [6.553, 4.334, 9.722], [3.548, 4.322, 8.526], [9.237, 0.981, 11.759], [1.014, 5.761, 5.656], [2.376, 8.162, 9.51], [6.58, 5.626, 14.416], [2.032, 4.522, 5.955], [6.09, 8.507, 10.712], [7.04, 9.6, 9.989], [0.21, 8.219, 6.161], [8.7, 2.082, 9.546], [8.786, 9.761, 7.004], [3.686, 5.602, 9.481], [6.623, 9.384, 8.428], [3.448, 2.837, 9.173], [7.683, 5.137, 8.835], [4.886, 8.244, 11.808], [4.848, 4.446, 7.556], [6.923, 8.059, 6.079], [3.56, 4.6, 5.303], [10.333, 6.35, 9.703], [4.974, 3.805, 12.068], [0.083, 6.417, 8.067], [1.802, 9.681, 9.403], [8.781, 2.547, 8.028], [5.713, 7.653, 13.093], [3.717, 7.103, 11.445], [1.773, 0.131, 15.534], [1.205, 1.64, 15.864], [0.452, 0.403, 5.901], [3.583, 3.695, 14.58], [10.4, 6.648, 6.457], [6.131, 1.59, 6.581], [1.33, 5.855, 10.27], [8.36, 7.219, 13.072], [1.228, 3.154, 5.506], [2.752, 6.713, 10.195], [7.602, 1.926, 7.141], [0.953, 1.858, 6.467], [10.079, 7.494, 10.827], [5.069, 4.354, 5.95], [8.915, 5.56, 9.848], [4.137, 9.558, 12.191], [7.451, 2.944, 11.735], [2.431, 1.623, 7.076], [10.278, 2.245, 7.521], [9.831, 10.012, 11.29], [7.996, 1.663, 10.927], [3.51, 1.493, 8.269], [5.62, 2.829, 5.63], [5.017, 1.381, 7.735], [6.907, 6.52, 13.157], [6.39, 4.155, 11.359], [8.871, 6.285, 5.971], [4.433, 2.882, 13.392], [0.958, 10.18, 10.76], [7.275, 6.494, 6.312], [6.858, 5.608, 11.827], [9.884, 7.5, 12.515], [2.263, 4.556, 7.567], [8.531, 4.134, 7.896], [6.782, 0.61, 10.605], [10.399, 9.663, 6.833], [6.222, 5.468, 5.557], [3.064, 0.186, 9.078], [9.932, 9.152, 12.638], [7.186, 9.444, 6.893], [5.877, 6.344, 18.149], [4.055, 10.312, 23.685], [7.254, 9.119, 19.34], [7.794, 5.477, 18.09], [9.291, 2.666, 21.683], [7.551, 7.872, 23.639], [7.557, 10.315, 23.687], [5.802, 3.913, 23.267], [5.679, 2.734, 19.375], [7.554, 1.255, 22.162], [9.279, 1.678, 17.947], [5.803, 1.033, 18.072], [4.053, 2.619, 23.634], [0.548, 0.586, 18.09], [4.057, 6.5, 22.161], [9.304, 0.136, 21.873], [9.538, 4.359, 18.07], [4.052, 5.063, 23.693], [0.603, 7.013, 19.988], [2.297, 2.659, 21.682], [0.558, 5.059, 23.697], [9.299, 7.913, 21.682], [5.806, 0.136, 21.87], [4.058, 4.044, 19.749], [5.779, 2.631, 14.313], [4.008, 6.716, 20.028], [2.281, 3.051, 19.644], [7.647, 6.634, 20.029], [0.607, 4.216, 19.965], [5.807, 9.164, 23.259], [5.8, 2.663, 21.679], [3.951, 5.44, 18.079], [7.552, 5.064, 23.697], [9.252, 2.943, 19.567], [4.828, 3.531, 17.464], [0.548, 2.617, 23.638], [9.301, 3.914, 23.272], [5.89, 7.736, 19.598], [5.806, 5.384, 21.877], [4.043, 1.452, 20.011], [7.554, 6.503, 22.167], [7.357, 3.955, 19.396], [7.599, 1.538, 20.009], [2.308, 9.161, 23.26], [0.558, 6.497, 22.164], [7.759, 0.192, 18.264], [9.395, 6.922, 17.782], [2.313, 7.908, 21.675], [7.547, 2.621, 23.64], [4.061, 7.87, 23.633], [9.306, 5.387, 21.885], [2.45, 8.052, 19.564], [4.054, 1.25, 22.16], [0.562, 5.63, 18.479], [2.386, 1.784, 18.077], [2.011, 9.886, 18.965], [0.504, 1.616, 19.96], [0.563, 7.868, 23.631], [0.698, 9.733, 16.445], [2.306, 5.381, 21.874], [9.305, 9.166, 23.265], [4.366, 8.962, 18.907], [2.093, 4.328, 17.824], [0.556, 10.308, 23.69], [5.552, 4.344, 15.581], [3.856, 0.279, 18.236], [2.267, 6.84, 17.989], [2.302, 0.133, 21.871], [0.553, 1.249, 22.164], [2.304, 3.913, 23.267], [7.975, 9.889, 16.502], [5.807, 7.912, 21.675], [8.792, 2.358, 15.168], [3.458, 1.829, 12.744], [4.218, 5.723, 16.172], [9.527, 8.728, 16.835], [1.832, 10.118, 14.054], [3.273, 0.011, 16.299], [9.124, 8.064, 19.696], [7.276, 4.37, 16.588], [9.697, 9.678, 18.664], [2.71, 7.41, 14.588], [5.763, 10.204, 14.666], [1.415, 4.152, 12.602], [2.664, 0.165, 12.473], [2.672, 2.959, 16.362]]}, "structure_after_r2SCAN": {"cell_angstrom": [10.5, 10.5, 29.0], "elements": "O O O O O O Si O O O O Si O Si O O O O O O Si Si O O O Si O O Si Si O O Si O O O Si Si O O O Si O Si O Si O O O O O Si Si Si O O Si Si O Si O Si O Si O O O Si O O O Si O O O Hf O O O Hf Hf Hf O O O Hf Hf O O O O O O O O O O O Hf O O Hf O Hf O Hf O O Hf Hf O O Hf O O Hf Hf Hf O O O O O Hf Hf Hf O O O O O O Hf O O O Hf Hf O O Hf Hf O O Rb O O Mg O O Mg O O Rb Rb Rb Mg Mg", "tags": "10001101011011010100010001101011110100110100101110011000110110110010001012112222121121221212222111111221211221212112211222212111121221121112221211111111111111", "positions_angstrom": [[0.443, 6.625, 13.186], [0.661, 9.747, 8.279], [6.392, 0.08, 6.014], [7.056, 6.276, 7.904], [8.679, 9.533, 10.206], [6.552, 4.308, 9.683], [3.548, 4.322, 8.526], [9.231, 1.001, 11.763], [1.014, 5.761, 5.656], [2.357, 8.159, 9.499], [6.664, 5.604, 14.264], [2.032, 4.522, 5.955], [6.087, 8.536, 10.702], [7.041, 9.623, 9.987], [0.21, 8.219, 6.161], [8.72, 2.09, 9.547], [8.786, 9.761, 7.004], [3.677, 5.606, 9.477], [6.623, 9.384, 8.428], [3.448, 2.837, 9.173], [7.683, 5.137, 8.835], [4.879, 8.278, 11.792], [4.848, 4.446, 7.556], [6.923, 8.059, 6.079], [3.56, 4.6, 5.303], [10.338, 6.348, 9.698], [4.986, 3.872, 12.027], [0.083, 6.417, 8.067], [1.798, 9.683, 9.402], [8.781, 2.547, 8.028], [5.71, 7.686, 13.067], [3.714, 7.133, 11.431], [1.82, 0.37, 15.464], [1.248, 1.891, 15.719], [0.452, 0.403, 5.901], [3.588, 3.889, 14.516], [10.4, 6.648, 6.457], [6.131, 1.59, 6.581], [1.327, 5.847, 10.276], [8.352, 7.289, 12.968], [1.228, 3.154, 5.506], [2.744, 6.718, 10.199], [7.602, 1.926, 7.141], [0.953, 1.858, 6.467], [10.094, 7.53, 10.779], [5.069, 4.354, 5.95], [8.919, 5.562, 9.845], [4.133, 9.601, 12.149], [7.46, 2.985, 11.72], [2.431, 1.623, 7.076], [10.278, 2.245, 7.521], [9.838, 10.04, 11.283], [7.996, 1.689, 10.925], [3.51, 1.493, 8.269], [5.62, 2.829, 5.63], [5.017, 1.381, 7.735], [6.916, 6.568, 13.052], [6.399, 4.198, 11.324], [8.871, 6.285, 5.971], [4.432, 3.012, 13.38], [0.95, 10.216, 10.738], [7.275, 6.494, 6.312], [6.841, 5.688, 11.697], [9.89, 7.524, 12.465], [2.263, 4.556, 7.567], [8.531, 4.134, 7.896], [6.783, 0.639, 10.592], [10.399, 9.663, 6.833], [6.222, 5.468, 5.557], [3.064, 0.186, 9.078], [9.968, 9.171, 12.618], [7.186, 9.444, 6.893], [5.941, 6.672, 18.045], [4.133, 10.657, 23.594], [7.309, 9.434, 19.23], [7.846, 5.782, 18.01], [9.37, 3.01, 21.592], [7.629, 8.217, 23.548], [7.635, 10.659, 23.596], [5.88, 4.258, 23.176], [5.75, 3.045, 19.304], [7.632, 1.599, 22.071], [9.362, 1.987, 17.868], [5.872, 1.337, 18.001], [4.131, 2.964, 23.543], [0.61, 0.866, 18.045], [4.136, 6.844, 22.07], [9.382, 0.48, 21.782], [9.596, 4.676, 18.006], [4.13, 5.407, 23.602], [0.682, 7.337, 19.886], [2.376, 3.004, 21.591], [0.636, 5.404, 23.606], [9.377, 8.258, 21.591], [5.884, 0.481, 21.779], [4.126, 4.376, 19.664], [5.756, 2.73, 14.309], [4.086, 7.035, 19.934], [2.355, 3.364, 19.55], [7.715, 6.954, 19.932], [0.692, 4.545, 19.875], [5.885, 9.509, 23.168], [5.878, 3.007, 21.588], [4.023, 5.743, 17.984], [7.63, 5.409, 23.606], [9.322, 3.259, 19.48], [4.877, 3.784, 17.412], [0.626, 2.962, 23.547], [9.379, 4.259, 23.181], [5.958, 8.052, 19.508], [5.884, 5.728, 21.786], [4.102, 1.78, 19.914], [7.632, 6.847, 22.076], [7.417, 4.273, 19.322], [7.677, 1.858, 19.917], [2.386, 9.506, 23.169], [0.636, 6.841, 22.074], [7.822, 0.513, 18.181], [9.456, 7.228, 17.684], [2.392, 8.253, 21.584], [7.625, 2.966, 23.549], [4.139, 8.215, 23.542], [9.384, 5.732, 21.794], [2.533, 8.358, 19.47], [4.132, 1.595, 22.069], [0.63, 5.942, 18.39], [2.436, 2.081, 17.975], [2.093, 10.203, 18.921], [0.584, 1.941, 19.876], [0.641, 8.212, 23.54], [0.772, 9.993, 16.413], [2.384, 5.726, 21.784], [9.383, 9.51, 23.174], [4.43, 9.266, 18.797], [2.16, 4.627, 17.722], [0.634, 10.653, 23.599], [5.593, 4.49, 15.541], [3.924, 0.589, 18.156], [2.356, 7.141, 17.888], [2.38, 0.478, 21.78], [0.631, 1.594, 22.073], [2.382, 4.258, 23.176], [8.052, 10.232, 16.41], [5.885, 8.256, 21.584], [8.813, 2.587, 15.122], [3.457, 1.944, 12.752], [4.332, 5.951, 16.066], [9.577, 9.033, 16.764], [1.843, 10.264, 14.014], [3.323, 0.295, 16.219], [9.19, 8.368, 19.608], [7.31, 4.63, 16.546], [9.753, 9.983, 18.598], [2.658, 7.551, 14.572], [5.807, 10.329, 14.637], [1.326, 4.071, 12.657], [2.719, 0.266, 12.453], [2.665, 3.219, 16.275]]}, "run_times": ["melt and quench of 2 cells with the learned potential PET-MAD, 64 runs (158 atoms): 4,064 to 5,571 s each on 4 vCPUs (AMD EPYC).", "r²SCAN relaxation, 126 runs (158 atoms): 115 to 1,168 s each on 16 vCPUs (AMD EPYC, Intel Xeon).", "HSE06 single point, 4 runs (158 atoms): 514 to 966 s each on 16 vCPUs (AMD EPYC, Intel Xeon)."]}